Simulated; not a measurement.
{"formula": "C5H11NO5", "space_group": "Cc", "property": "orbital make-up of the electronic states", "method": {"name": "r²SCAN+rVV10, with Löwdin's projections of the states", "program": "our DFT code", "known_error": "In our tests on 61 crystals, our DFT code and VASP agreed within 0.05 eV on a centre and 1 point on a share nine times in ten, but another choice of orbitals often changes a share by 10 to 60% of itself, and typically moves a centre by 0.1 eV, or by 0.3 for an early metal's d and 0.7 for a metal's p."}, "notes": ["Our DFT code projects the states on free atoms' orbitals, made orthogonal by Löwdin's method, and our own script averages over energy, so counts and shares are approximate.", "A shell's centre is the mean energy of the middle 80% of its filled states, over all its element's atoms, and its marks are the means around their 10% and 90% points. Its count includes its share of the bonds, so a formally empty shell has one too.", "Energies are from the valence-band top, and states are counted down to −12 eV. A shell may have gaps between its marks, so its centre is a mean and needn't be a level. Weight in a distant band can pull a mark far out, and the centre too.", "The shares of the highest filled and the lowest empty state are means over any states that are degenerate with them. Those within 0.3 eV can differ, since a flatter band nearby can outweigh that state.", "The rest of the states lies in shells that aren't named, such as most elements' outer s, or in no orbital, as between the atoms.", "The remaining notes are on the crystal's structure and ground state.", "In a crystal of molecules, the gap in r²SCAN+rVV10 was typically 35 to 45% narrower than by G₀W₀ in our tests."], "caution": "Some of these results are doubtful; see the notes after them.", "structure": {"cell": {"a": 9.204, "b": 10.553, "c": 7.815, "beta": 112.62}, "sites": [["C", "4a", 0, 0.035, 0], ["C", "4a", 0.0672, 0.2638, 0.0188], ["C", "4a", 0.0754, 0.3165, 0.2043], ["C", "4a", 0.1219, 0.3121, 0.7374], ["C", "4a", 0.16, 0.3463, 0.9374], ["H", "4a", 0.051, 0.0594, 0.5163], ["H", "4a", 0.1275, 0.4457, 0.9404], ["H", "4a", 0.1924, 0.1095, 0.9633], ["H", "4a", 0.2022, 0.117, 0.1805], ["H", "4a", 0.193, 0.323, 0.5374], ["H", "4a", 0.2864, 0.338, 1.0165], ["H", "4a", 0.3685, 0.0292, 0.4848], ["H", "4a", 0.3737, 0.056, 0.8237], ["H", "4a", 0.4172, 0.4507, 0.3582], ["H", "4a", 0.4406, 0.4521, 0.5952], ["H", "4a", 0.4442, 0.2392, 0.4236], ["O", "4a", 0.007, 0.2489, 0.647], ["O", "4a", 0.1725, 0.2667, 0.3489], ["O", "4a", 0.2233, 0.3562, 0.6706], ["O", "4a", 0.3006, 0.014, 0.8696], ["O", "4a", 0.4861, 0.0916, 0.6955], ["N", "4a", 0.1272, 0.1307, 0.0434]], "relaxed_in": "r²SCAN+rVV10", "starting_structure": "a measured one from the Crystallography Open Database"}, "values": {"filled_shells": {"C 2p": {"electrons_per_atom": 2.5, "centre_eV": -4.85, "lower_mark_eV": -8.7, "upper_mark_eV": -2.2}, "H 1s": {"electrons_per_atom": 0.6, "centre_eV": -5.67, "lower_mark_eV": -10.8, "upper_mark_eV": -2.8}, "O 2p": {"electrons_per_atom": 4.8, "centre_eV": -2.91, "lower_mark_eV": -7.1, "upper_mark_eV": -0.3}, "N 2p": {"electrons_per_atom": 3.8, "centre_eV": -6.81, "lower_mark_eV": -10.7, "upper_mark_eV": -2.9}}, "shares_within_0.3_eV_of_the_valence_band_top_percent": {"O 2p": 85, "C 2p": 11, "H 1s": 1, "N 2p": 1, "the rest": 3}, "shares_within_0.3_eV_of_the_conduction_band_bottom_percent": {"C 2p": 50, "O 2p": 33, "H 1s": 9, "the rest": 8}, "shares_of_the_highest_filled_state_percent": {"O 2p": 77, "C 2p": 17, "H 1s": 2, "the rest": 4}, "shares_of_the_lowest_empty_state_percent": {"C 2p": 47, "O 2p": 30, "H 1s": 14, "the rest": 9}}, "ground_state": {"method": "r²SCAN+rVV10", "program": "our DFT code", "energy_above_hull_meV_per_atom": 112, "magnetic_order": "none"}, "notes_on_the_results": {"notes": ["What a shell has below the lowest energy that is counted, as in the 2s bands of N, O and F, is left out, so its count can be short. That limit may run through a band here, so the marks and centres of H 1s and N 2p may depend on it."]}, "run_times": {"this_property": ["Our DFT code, r²SCAN+rVV10 single point with density of states (44 atoms, 4×4×4 k-mesh, 648-point k-mesh for the density of states): 2.0 min on 16 vCPUs (AMD EPYC)."]}}